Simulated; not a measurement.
{"formula": "BaAlGeF", "space_group": "P4/nmm", "property": "relaxed structure and formation energy", "method": {"name": "r²SCAN", "program": "dft", "known_error": "On compounds other than oxides and halides in our tests, it missed measured formation enthalpies by 0.06 eV per atom and volumes by 1.6% on average. Its competing phases and elements may have used any of our builds. Put on one zero, their energies agreed within 0.13 meV per atom in nine of ten, but about one magnetic run in fifty ended in another state."}, "notes": ["A learned potential took the relaxation's first steps, and DFT finished it. No distortion of lower symmetry was looked for, except any that an order of spins or orbitals brings, so the crystal may be unstable against one.", "The hull is built from a list of measured and predicted phases of these elements, in the same method. Most of those were relaxed by a learned potential and then loosely by DFT, which in a few left the potential's cell as it was.", "The formation energy is relative to bcc Ba, fcc Al, diamond Ge and F₂ molecules.", "Our list of phases has no other structure of this formula, so none was compared."], "caution": "Some of these results are doubtful; see the notes after them.", "structure": {"origin_choice": 2, "cell": {"a": 4.227, "c": 9.894}, "sites": [["Ba", "2c", 0.25, 0.25, 0.3418], ["Al", "2a", 0.75, 0.25, 0], ["Ge", "2c", 0.25, 0.25, 0.8452], ["F", "2b", 0.75, 0.25, 0.5]], "relaxed_in": "r²SCAN", "before_relaxation": {"source": "a calculated one from the Materials Project", "space_group": "P4/nmm", "origin_choice": 2, "cell": {"a": 4.286, "c": 9.922}, "sites": [["Ba", "2c", 0.25, 0.25, 0.3404], ["Al", "2a", 0.75, 0.25, 0], ["Ge", "2c", 0.25, 0.25, 0.8438], ["F", "2b", 0.75, 0.25, 0.5]]}}, "values": {"formation_energy_eV_per_atom": -1.902, "energy_above_hull_meV_per_atom": 0, "cohesive_energy_eV_per_atom": 4.5, "band_gap_eV": 0.0, "states_at_fermi_level_per_eV_per_atom": 0.12, "unenhanced_sommerfeld_coefficient_mJ_per_K2_per_mol_of_atoms": 0.27, "density_g_per_cm3": 4.81, "volume_Å3_per_atom": 22.1, "magnetic_order": "none", "dimensions_of_bonding": 3, "is_polar": false, "nearest_neighbours_Å": {"Al–Ge": 2.61, "Ba–F": 2.63}, "neighbours": {"Ba": "4 F at 2.63 Å and 4 Ge at 3.52 Å", "Al": "4 Ge at 2.61 Å and 4 Al at 2.99 Å", "Ge": "4 Al at 2.61 Å and 4 Ba at 3.52 Å", "F": "4 Ba at 2.63 Å [FBa₄ tetrahedron]"}, "shortest_distances_of_other_pairs_Å": {"Ba–Al": 3.99}, "lowest_mixture_of_other_formulas": [{"formula": "BaAl2Ge2", "space_group": "Pnma", "share_of_atoms": 0.625, "formation_energy_eV_per_atom": -0.495, "structure_is_from": "the Materials Project"}, {"formula": "BaF2", "space_group": "Fm-3m", "share_of_atoms": 0.375, "formation_energy_eV_per_atom": -4.183, "structure_is_from": "the Materials Project"}], "energy_above_that_mixture_meV_per_atom": -24}, "notes_on_the_results": {"notes": ["The states at the Fermi level are averaged over about 0.1 eV. Its bands overlap so little that this average may be what gives it most of them, so they and the Sommerfeld coefficient are only rough.", "Through its 4 F, Ba shares edges with 4 Ba, and corners with 4 Ba (Ba–F–Ba 107°). That count leaves out Al and Ge.", "The relaxed crystal is itself among the listed phases, one from the Materials Project, and the Materials Project or the COD lists a sample in its space group.", "No moments survive from a start with parallel spins.", "It has no gap, as the valence and conduction bands overlap, by at least 0.17 eV.", "Its bands, in r²SCAN, touch or overlap only slightly, and that functional can close a real gap."]}, "run_times": {"relaxation_and_ground_state": ["r²SCAN single point, 4 runs (8 atoms): from 8 s (196 k-points, light settings) to 12 s (486 k-points) on 4 vCPUs (AMD EPYC), summing to 39 s.", "r²SCAN relaxation (8 atoms, 256 k-points, 5 steps): 13 s on 4 vCPUs (AMD EPYC).", "r²SCAN single point with band energies, 3 runs (8 atoms, 256 k-points): from 9 s (bands at 17 k-points) to 13 s (bands at 126 k-points) on 4 vCPUs, summing to 32 s.", "r²SCAN single point with band energies (8 atoms, 256 k-points, bands at 414 k-points): 8 s on 16 vCPUs (AMD EPYC).", "Together these used 7.7 vCPU-minutes."]}}